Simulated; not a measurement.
{"material": "amorphous La₂Si₂O₇ on monolayer WSe₂", "family": "amorphous insulators on monolayer channels", "design": {"channel": "WSe2", "host": "Si", "guest": "La", "share": 0.5, "nitrogen": 0}, "what": "one periodic stack of amorphous La₂Si₂O₇ and monolayer WSe₂, with two interfaces", "formula": "La22W12H8O81Se24Si22", "method": "A stack is periodic, with one perfect trigonal prismatic sheet of 12 formula units between the two faces of a film of the insulator. The film was melted and quenched alone by the learned potential PET-MAD, with every mass set to 25 u, and four hydrogens on each face, which extra anions balance (two H₂O in an oxide). Restraints kept it within 21 Å, the anions apart, and each hydrogen on an anion near its face. That potential, with D3's dispersion, laid the sheet on the film and set the stack's height. Then r²SCAN+rVV10 relaxed its atoms for up to about eight steps at Γ, and r²SCAN at one other k-point lined up the sheet and the film's middle by the potentials at their atoms. The insulator's edges are medians over 6 cells of the glass alone, which PET-MAD quenched and r²SCAN relaxed. They are from PBE0 with 1/ε∞ of exact exchange, in one snapshot of PET-MAD's zero-point and 300 K vibrations. The sheet is cut from the 2H crystal, as r²SCAN+rVV10 relaxes that. Its edges are the free sheet's in HSE06, each moved as spin–orbit coupling moves r²SCAN's. The code is our DFT code, but for the crystal, the spin–orbit shifts and the glass's ε∞, which are VASP's.", "check_against_measurements": {"summary": "This method failed its check, against 20 barriers for holes by photoemission on MoS₂ and WS₂ of one or more layers. A change of insulator was 1.31 eV off (root mean square), where 0.5 was allowed and predicting no change gives 1.28. The values were 1.0 eV off, and the worst, one each of TiO₂ and ZnO, 2.5 eV. Three changes of channel on silica were 0.95 eV off, against 0.57. Six conduction edges by internal photoemission were from 0.4 eV too low to 1.4 eV too high. These figures are from before hydrogen was tethered to the anions in the melt. The channel's gap, which the barrier for electrons subtracts, is unchecked, as are the density, the permittivity and the bonds.", "properties": {}}, "caveats": ["The barriers rest on the dipoles of the film's faces, which the potential and the assumed amount of hydrogen set, and the standard errors leave that out. The potential feels no long-range field, and nothing keeps a film unpolarised. So a stack's barriers are for the film's middle, between faces whose own can differ by 2 eV. An insulator that is grown on a sheet may meet it quite differently, and its screening of the sheet's gap isn't included.", "A stack has a gap if r²SCAN gives it over 0.3 eV at its one k-point. The others are averaged in, and the mean is unsound if they are the majority.", "By our own rule, a cell is partly crystallised if its cations' strongest Bragg peak is over half a perfect crystal's. Glassy ones have 0.15 to 0.4 of it, and some lie between.", "The hybrid's gaps of these glasses can miss those of real films by about 2 eV either way. Silica's is 9.9 eV against a measured 8.9 (Afanas'ev and Stesmans, 2000).", "The quick quench leaves defects in some films, such as molecules of water, or silicon with under four anions."], "against_photoemission": "This very pair wasn't compared. In the check's SiO₂ on multilayer WSe₂, the insulator's conduction edge over the channel's valence edge is 0.41 eV below one group's measured value. This design may miss by another amount.", "this_stack": {"electron_barrier_ev": 2.71, "hole_barrier_ev": 2.278, "r2scan_gap_at_one_k_point_ev": 2.251}, "mean_of_all_stacks": {"electron_barrier_ev": 2.345, "hole_barrier_ev": 2.643, "percent_with_a_gap": 100.0}, "partly_crystallised": false, "strongest_bragg_peak_of_the_cations": 0.17, "closest_pair_across_without_hydrogen": {"atoms": "Se–O", "angstrom": 3.0}, "hydrogens_on_no_anion": 0, "oxygens_with_two_or_more_hydrogens": 0, "silicons_with_under_four_anions": 0, "quench_ps": 14.7, "structure_from_learned_potential": {"lattice_angstrom": [[11.424, 0.0, 0.0], [-5.712, 9.894, 0.0], [0.0, 0.0, 26.445]], "sites_fractional": [["W", 0.1509, 0.681, 0.0551], ["Se", 0.8159, 0.347, 0.9925], ["Se", 0.8161, 0.3473, 0.1163], ["W", 0.3171, 0.0128, 0.055], ["Se", 0.984, 0.6819, 0.9928], ["Se", 0.9835, 0.6793, 0.1183], ["W", 0.1498, 0.1789, 0.0545], ["Se", 0.8149, 0.8436, 0.9942], ["Se", 0.8163, 0.846, 0.1188], ["W", 0.3168, 0.5142, 0.0544], ["Se", 0.9828, 0.1792, 0.9921], ["Se", 0.9848, 0.1808, 0.1175], ["W", 0.4827, 0.8458, 0.0555], ["Se", 0.1497, 0.5148, 0.9918], ["Se", 0.1497, 0.5127, 0.1175], ["W", 0.4842, 0.346, 0.0544], ["Se", 0.1493, 0.0118, 0.9924], ["Se", 0.1512, 0.0145, 0.1181], ["W", 0.6483, 0.6778, 0.0561], ["Se", 0.3167, 0.3463, 0.9917], ["Se", 0.3165, 0.3463, 0.116], ["W", 0.8172, 0.0128, 0.0557], ["Se", 0.4844, 0.6803, 0.9922], ["Se", 0.4813, 0.6784, 0.1184], ["W", 0.6483, 0.179, 0.0549], ["Se", 0.3178, 0.8468, 0.9918], ["Se", 0.3166, 0.8468, 0.1183], ["W", 0.8158, 0.5146, 0.055], ["Se", 0.483, 0.1786, 0.9916], ["Se", 0.483, 0.1799, 0.1179], ["W", 0.9837, 0.8467, 0.0561], ["Se", 0.65, 0.5143, 0.9917], ["Se", 0.6489, 0.5113, 0.1183], ["W", 0.984, 0.3468, 0.0545], ["Se", 0.6506, 0.0122, 0.9931], ["Se", 0.6504, 0.0138, 0.1182], ["La", 0.909, 0.7745, 0.8561], ["O", 0.6523, 0.7001, 0.5962], ["O", 0.1893, 0.4108, 0.8879], ["O", 0.5981, 0.0139, 0.8702], ["O", 0.3674, 0.1451, 0.839], ["La", 0.5502, 0.1483, 0.3362], ["O", 0.7763, 0.3412, 0.7242], ["O", 0.4895, 0.1295, 0.566], ["O", 0.3176, 0.8669, 0.6233], ["O", 0.9442, 0.5879, 0.8745], ["Si", 0.0369, 0.485, 0.6251], ["La", 0.0082, 0.4323, 0.3592], ["O", 0.3019, 0.3504, 0.8091], ["La", 0.2721, 0.0445, 0.618], ["O", 0.8307, 0.6446, 0.6412], ["La", 0.8267, 0.0811, 0.8437], ["O", 0.8883, 0.0384, 0.4209], ["O", 0.7406, 0.7512, 0.3795], ["La", 0.8011, 0.967, 0.3393], ["Si", 0.4017, 0.7851, 0.4279], ["Si", 0.0197, 0.8303, 0.5184], ["O", 0.8745, 0.3023, 0.8708], ["Si", 0.4948, 0.6493, 0.6164], ["O", 0.8576, 0.8946, 0.6393], ["O", 0.2955, 0.6495, 0.4609], ["La", 0.9249, 0.7039, 0.4036], ["O", 0.1419, 0.1704, 0.4636], ["O", 0.6989, 0.5825, 0.8035], ["Si", 0.3414, 0.2495, 0.2815], ["O", 0.2197, 0.4478, 0.3973], ["O", 0.8873, 0.3855, 0.6], ["Si", 0.2243, 0.7555, 0.3346], ["O", 0.4416, 0.2498, 0.6473], ["O", 0.2443, 0.8977, 0.7431], ["O", 0.4192, 0.649, 0.5654], ["O", 0.9114, 0.2938, 0.2221], ["O", 0.0383, 0.5694, 0.6758], ["O", 0.9352, 0.1955, 0.3094], ["La", 0.5561, 0.5502, 0.5156], ["Si", 0.2305, 0.4827, 0.4572], ["O", 0.6009, 0.394, 0.5656], ["O", 0.6016, 0.4446, 0.7009], ["Si", 0.1792, 0.3019, 0.8476], ["O", 0.154, 0.1596, 0.873], ["O", 0.9251, 0.4886, 0.4196], ["Si", 0.4753, 0.2532, 0.5434], ["La", 0.9255, 0.4767, 0.508], ["Si", 0.648, 0.3484, 0.4516], ["O", 0.3261, 0.2309, 0.5544], ["O", 0.2647, 0.6517, 0.309], ["La", 0.1435, 0.2739, 0.5502], ["Si", 0.8382, 0.2284, 0.2759], ["Si", 0.9953, 0.0195, 0.6644], ["O", 0.3184, 0.7109, 0.8397], ["O", 0.444, 0.4911, 0.6321], ["O", 0.9862, 0.9077, 0.4732], ["O", 0.2029, 0.1003, 0.287], ["O", 0.0464, 0.9096, 0.3548], ["La", 0.3023, 0.7818, 0.5456], ["O", 0.0885, 0.411, 0.4877], ["La", 0.7086, 0.0557, 0.4631], ["Si", 0.6581, 0.6961, 0.786], ["O", 0.1613, 0.9102, 0.547], ["O", 0.3169, 0.089, 0.3709], ["La", 0.4886, 0.3476, 0.7862], ["O", 0.5079, 0.7548, 0.3958], ["La", 0.2757, 0.7364, 0.6904], ["Si", 0.4597, 0.3878, 0.6708], ["O", 0.0491, 0.2742, 0.8107], ["O", 0.0663, 0.6646, 0.3487], ["Si", 0.3813, 0.6747, 0.791], ["O", 0.8883, 0.7751, 0.5561], ["Si", 0.674, 0.1835, 0.7384], ["O", 0.6035, 0.7716, 0.2912], ["O", 0.5458, 0.1695, 0.7702], ["O", 0.4951, 0.6293, 0.7983], ["La", 0.4096, 0.9623, 0.8187], ["O", 0.4874, 0.7419, 0.66], ["O", 0.5126, 0.5373, 0.411], ["Si", 0.9866, 0.0529, 0.4673], ["La", 0.6676, 0.2888, 0.631], ["O", 0.6939, 0.0791, 0.2649], ["O", 0.3184, 0.8168, 0.3864], ["O", 0.7208, 0.2696, 0.4763], ["O", 0.2499, 0.8938, 0.3063], ["O", 0.1166, 0.5905, 0.5783], ["La", 0.4099, 0.571, 0.3253], ["La", 0.3395, 0.2818, 0.4144], ["O", 0.9104, 0.9627, 0.8934], ["O", 0.3449, 0.3425, 0.7139], ["O", 0.3238, 0.4357, 0.488], ["O", 0.6929, 0.729, 0.7269], ["O", 0.9849, 0.7803, 0.7698], ["O", 0.0213, 0.7087, 0.4876], ["O", 0.9265, 0.0933, 0.5163], ["Si", 0.8108, 0.7505, 0.6096], ["La", 0.836, 0.5805, 0.72], ["Si", 0.1137, 0.9165, 0.7482], ["Si", 0.2052, 0.0683, 0.8423], ["O", 0.4697, 0.898, 0.4709], ["La", 0.087, 0.5042, 0.8461], ["La", 0.6816, 0.9207, 0.7051], ["O", 0.7315, 0.0967, 0.768], ["O", 0.3544, 0.3449, 0.33], ["O", 0.6729, 0.0498, 0.3803], ["O", 0.6507, 0.7519, 0.4734], ["Si", 0.1958, 0.9946, 0.3312], ["O", 0.0992, 0.1191, 0.6229], ["O", 0.4542, 0.8166, 0.7576], ["O", 0.3262, 0.3474, 0.2387], ["O", 0.2461, 0.559, 0.7604], ["O", 0.4954, 0.2822, 0.4815], ["O", 0.113, 0.3997, 0.6398], ["O", 0.7472, 0.8356, 0.8172], ["O", 0.08, 0.9505, 0.6907], ["O", 0.4692, 0.2293, 0.275], ["O", 0.1425, 0.0474, 0.7834], ["O", 0.1487, 0.9172, 0.8629], ["O", 0.7257, 0.5072, 0.4681], ["Si", 0.6121, 0.6986, 0.4165], ["O", 0.7948, 0.3182, 0.309], ["O", 0.6266, 0.1016, 0.6837], ["La", 0.1396, 0.3252, 0.7237], ["O", 0.9453, 0.0884, 0.705], ["O", 0.5939, 0.3117, 0.3948], ["H", 0.5749, 0.8048, 0.2631], ["H", 0.875, 0.3379, 0.2016], ["H", 0.3257, 0.3297, 0.203], ["H", 0.6746, 0.0575, 0.2294], ["H", 0.8837, 0.5234, 0.899], ["H", 0.5792, 0.9821, 0.9048], ["H", 0.9938, 0.0249, 0.9102], ["H", 0.8012, 0.2997, 0.8897]]}, "structure_after_r2scan": {"lattice_angstrom": [[11.424, 0.0, 0.0], [-5.712, 9.894, 0.0], [0.0, 0.0, 26.445]], "sites_fractional": [["W", 0.0525, 0.6233, 0.0554], ["Se", 0.7184, 0.2887, 0.9928], ["Se", 0.7195, 0.2901, 0.1187], ["W", 0.2207, 0.9558, 0.0568], ["Se", 0.8853, 0.6232, 0.9924], ["Se", 0.8855, 0.6219, 0.1189], ["W", 0.0513, 0.1213, 0.056], ["Se", 0.7184, 0.7883, 0.9928], ["Se", 0.7187, 0.789, 0.1193], ["W", 0.2196, 0.4561, 0.0554], ["Se", 0.8854, 0.1227, 0.9925], ["Se", 0.8855, 0.1228, 0.1191], ["W", 0.3844, 0.7869, 0.0564], ["Se", 0.0531, 0.4568, 0.9922], ["Se", 0.0532, 0.4569, 0.1182], ["W", 0.3854, 0.2879, 0.0563], ["Se", 0.0547, 0.9547, 0.9941], ["Se", 0.0522, 0.9553, 0.1195], ["W", 0.5516, 0.6222, 0.0561], ["Se", 0.219, 0.2878, 0.9931], ["Se", 0.2175, 0.2885, 0.1185], ["W", 0.72, 0.9557, 0.0559], ["Se", 0.3856, 0.6221, 0.9923], ["Se", 0.3849, 0.6208, 0.1195], ["W", 0.5516, 0.1229, 0.0563], ["Se", 0.2202, 0.7899, 0.9927], ["Se", 0.2183, 0.7877, 0.1196], ["W", 0.7187, 0.4562, 0.0556], ["Se", 0.3854, 0.1219, 0.9928], ["Se", 0.3861, 0.1227, 0.1201], ["W", 0.8851, 0.7887, 0.0561], ["Se", 0.5507, 0.455, 0.9928], ["Se", 0.5526, 0.4557, 0.1192], ["W", 0.8861, 0.2895, 0.0556], ["Se", 0.551, 0.9545, 0.9941], ["Se", 0.5526, 0.9556, 0.1191], ["La", 0.9312, 0.7908, 0.8525], ["O", 0.681, 0.7148, 0.5963], ["O", 0.2108, 0.4181, 0.894], ["O", 0.628, 0.0292, 0.8722], ["O", 0.3914, 0.1566, 0.8425], ["La", 0.5735, 0.1548, 0.3387], ["O", 0.8097, 0.3617, 0.7276], ["O", 0.522, 0.1543, 0.5679], ["O", 0.3429, 0.8823, 0.6219], ["O", 0.9535, 0.5903, 0.849], ["Si", 0.0632, 0.4996, 0.6255], ["La", 0.0338, 0.4437, 0.3592], ["O", 0.337, 0.3688, 0.8178], ["La", 0.3015, 0.0628, 0.6167], ["O", 0.8556, 0.6546, 0.6422], ["La", 0.8556, 0.1006, 0.8462], ["O", 0.924, 0.0576, 0.419], ["O", 0.7704, 0.7687, 0.3791], ["La", 0.837, 0.9838, 0.3377], ["Si", 0.4292, 0.8012, 0.4265], ["Si", 0.0477, 0.8453, 0.5185], ["O", 0.9002, 0.3208, 0.8759], ["Si", 0.5251, 0.6685, 0.6173], ["O", 0.8856, 0.9066, 0.6408], ["O", 0.3212, 0.6648, 0.4586], ["La", 0.9534, 0.7163, 0.4034], ["O", 0.1742, 0.185, 0.4634], ["O", 0.723, 0.6016, 0.8037], ["Si", 0.3736, 0.2618, 0.2795], ["O", 0.2482, 0.4607, 0.3957], ["O", 0.9123, 0.4013, 0.6011], ["Si", 0.254, 0.7711, 0.333], ["O", 0.4637, 0.2692, 0.6493], ["O", 0.2735, 0.9153, 0.7435], ["O", 0.4475, 0.6632, 0.5659], ["O", 0.9101, 0.3135, 0.2195], ["O", 0.0686, 0.5857, 0.6764], ["O", 0.9616, 0.2125, 0.3035], ["La", 0.5846, 0.5707, 0.5145], ["Si", 0.2577, 0.498, 0.4555], ["O", 0.6302, 0.4177, 0.566], ["O", 0.628, 0.4575, 0.7038], ["Si", 0.2058, 0.3156, 0.8516], ["O", 0.1677, 0.1647, 0.8734], ["O", 0.9539, 0.5049, 0.4192], ["Si", 0.5058, 0.2757, 0.5442], ["La", 0.951, 0.4904, 0.5082], ["Si", 0.6744, 0.3627, 0.4515], ["O", 0.3565, 0.2532, 0.555], ["O", 0.3014, 0.6736, 0.3068], ["La", 0.1714, 0.2901, 0.549], ["Si", 0.8557, 0.2424, 0.2749], ["Si", 0.0247, 0.0364, 0.6629], ["O", 0.3465, 0.729, 0.8413], ["O", 0.4719, 0.5133, 0.6373], ["O", 0.0131, 0.921, 0.4728], ["O", 0.231, 0.1157, 0.2854], ["O", 0.0687, 0.9225, 0.3516], ["La", 0.3273, 0.7937, 0.5447], ["O", 0.115, 0.4263, 0.4857], ["La", 0.7399, 0.0672, 0.463], ["Si", 0.6811, 0.7132, 0.7846], ["O", 0.1914, 0.9275, 0.5456], ["O", 0.3385, 0.1026, 0.3704], ["La", 0.5164, 0.3632, 0.7893], ["O", 0.5349, 0.7707, 0.3942], ["La", 0.3052, 0.7561, 0.6898], ["Si", 0.4847, 0.4064, 0.6747], ["O", 0.0813, 0.2966, 0.813], ["O", 0.0963, 0.6769, 0.3473], ["Si", 0.4074, 0.693, 0.7918], ["O", 0.9187, 0.7904, 0.5573], ["Si", 0.7065, 0.2035, 0.7403], ["O", 0.6376, 0.7917, 0.2894], ["O", 0.5775, 0.1881, 0.7726], ["O", 0.5206, 0.6476, 0.7999], ["La", 0.441, 0.9808, 0.8183], ["O", 0.5202, 0.7685, 0.6585], ["O", 0.5435, 0.5563, 0.4114], ["Si", 0.0183, 0.0684, 0.4664], ["La", 0.6933, 0.3128, 0.6337], ["O", 0.7136, 0.0905, 0.2656], ["O", 0.3477, 0.8354, 0.3848], ["O", 0.7476, 0.2833, 0.4753], ["O", 0.2754, 0.9084, 0.305], ["O", 0.1431, 0.6026, 0.578], ["La", 0.4442, 0.5913, 0.3235], ["La", 0.3704, 0.3005, 0.4129], ["O", 0.9184, 0.9659, 0.8987], ["O", 0.3706, 0.3621, 0.7184], ["O", 0.3521, 0.4536, 0.4869], ["O", 0.7101, 0.7399, 0.7251], ["O", 0.0109, 0.8032, 0.767], ["O", 0.0484, 0.7222, 0.4881], ["O", 0.955, 0.1083, 0.5146], ["Si", 0.8385, 0.7627, 0.6106], ["La", 0.8649, 0.5962, 0.7226], ["Si", 0.1444, 0.9371, 0.7472], ["Si", 0.229, 0.0802, 0.8435], ["O", 0.4972, 0.9133, 0.4699], ["La", 0.1195, 0.5223, 0.8504], ["La", 0.7146, 0.9408, 0.7056], ["O", 0.7646, 0.1167, 0.7696], ["O", 0.3913, 0.3645, 0.326], ["O", 0.7059, 0.0636, 0.3798], ["O", 0.6796, 0.7757, 0.4723], ["Si", 0.2203, 0.0086, 0.3298], ["O", 0.1234, 0.1306, 0.6192], ["O", 0.4812, 0.8343, 0.7583], ["O", 0.3585, 0.349, 0.2324], ["O", 0.2723, 0.5773, 0.7616], ["O", 0.5237, 0.3015, 0.4821], ["O", 0.1378, 0.4129, 0.6402], ["O", 0.7751, 0.8575, 0.8129], ["O", 0.1157, 0.975, 0.6898], ["O", 0.4972, 0.2343, 0.2746], ["O", 0.1733, 0.0654, 0.7839], ["O", 0.168, 0.9279, 0.8638], ["O", 0.7549, 0.5223, 0.4672], ["Si", 0.6416, 0.7182, 0.4158], ["O", 0.8163, 0.3295, 0.3114], ["O", 0.6586, 0.1238, 0.6853], ["La", 0.163, 0.3446, 0.7237], ["O", 0.9763, 0.1081, 0.7031], ["O", 0.6164, 0.3241, 0.3951], ["H", 0.6128, 0.8326, 0.2627], ["H", 0.8785, 0.3746, 0.2107], ["H", 0.3049, 0.3007, 0.2035], ["H", 0.6775, 0.0729, 0.2318], ["H", 0.875, 0.5056, 0.8588], ["H", 0.6015, 0.9811, 0.904], ["H", 0.0091, 0.0326, 0.909], ["H", 0.8338, 0.3118, 0.9005]]}, "definitions": "The barrier for holes is the channel's valence edge less the insulator's, and that for electrons is the insulator's conduction edge less the channel's. By our own rule, the glass's valence edge passes over one filled level for every 20 anions, which in oxides usually puts it 0.2 to 0.7 eV under the highest, and with nitrogen can put it further. Its conduction edge passes over up to as many empty levels that are spread over fewer than ten atoms.", "run_times": ["r²SCAN and HSE06 on the channel in our DFT code, 2 runs (3 to 12 atoms): 24 to 45 s each on 16 vCPUs (AMD EPYC, Intel Xeon).", "melt, quench and vibrations of the glass with PET-MAD, 6 runs (99 atoms): 2,179 to 2,580 s each on 4 vCPUs (AMD EPYC).", "r²SCAN relaxation of the glass in our DFT code, 6 runs (99 atoms): 121 to 336 s each on 16 vCPUs (AMD EPYC, Intel Xeon).", "levels of the glass in our DFT code, once with HSE06 and twice with dielectric-dependent PBE0, 6 runs (99 atoms): 197 to 767 s each on 16 vCPUs (AMD EPYC, Intel Xeon).", "melt and quench of the film with PET-MAD, 16 runs (133 atoms): 1,903 to 3,085 s each on 4 vCPUs (AMD EPYC).", "relaxation of the sheet on the film with PET-MAD and D3, 16 runs (169 atoms): 377 to 664 s each on 4 vCPUs (AMD EPYC).", "r²SCAN+rVV10 relaxation of the stack in our DFT code, 16 runs (169 atoms): 89 to 166 s each on 16 vCPUs (AMD EPYC, Intel Xeon)."]}